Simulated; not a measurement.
{"title": "SF₄ breaking its S–F bond, on bare Ge(100), with buckled dimers (p(2×2))", "sort": "an etchant's dissociation", "process": "chemical etching, by neutral molecules or atoms in a vacuum, with no ions, light or solvent", "equation": "the surface + SF₄(g) → F (on 1 Ge) + SF₃ (on 1 Ge)", "notation": "A star marks an atom that is bound to the rest of the solid, a dot a dangling bond, and (g) one molecule or atom in the gas.", "surface": "bare Ge(100), with buckled dimers (p(2×2)).", "molecules": ["SF₄, sulfur tetrafluoride"], "series": [{"series": "A molecule breaks one of its bonds on a bare surface (the surface: bare Ge(100), with buckled dimers (p(2×2)))", "what_changes": "the etchant", "here": "SF₄"}, {"series": "A molecule breaks one of its bonds on a bare surface (the etchant: SF₄)", "what_changes": "the surface and its site", "here": "bare Ge(100), with buckled dimers (p(2×2))"}], "method": {"slab": "The slab was cut from the bulk crystal, with 7 atomic layers and an H-capped back. The lowest 2 layers and their H are held. For this record DFT relaxed all but the 32 held atoms of the slab's 72 (Ge₅₆H₁₆), in a periodic cell of 11.31 by 11.31 Å at 90° (1.28 nm²) that is 27.5 Å high. The cell's sides and the held atoms' places were set beforehand, with our DFT code, another plane-wave PAW code.", "dft": "Plane-wave PAW DFT in VASP 6.6.1, with a cutoff of 500 eV, a 2×2 mesh of k-points shifted from Γ by 0.5 and 0.5 of a step, Gaussian smearing of 0.01 eV and a dipole correction. Each gas is one molecule in a box, at the same cutoff. The PAW datasets are VASP's F_GW_new, Ge_GW, Ge_d, H_GW and S_h, whose projectors are applied in real space on slabs. Of an element's two, the one with the d shell as valence is for its atoms in the bonds that the search named, those that leave, those bound to N, O or F before the step, and a gas's. Structures were converged on r²SCAN+rVV10's own forces, to 0.03 eV/Å unless a doubt says otherwise, by our optimiser, in which a learned potential only chooses the next point. Each energy is then a single point from a fresh start, with its total moment held at a whole number. Where a closed shell on a slab had orbitals that polarise easily, or a narrow gap, a start with opposed moments was tried too, and a triplet if that won, if the gap was narrow or, in r²SCAN+rVV10, if one atom had filled and empty levels close together. A molecule with a small gap was tried at other total moments. Other methods began from r²SCAN+rVV10's moments, and on a slab kept an open shell's total. The lowest state is given, and that search can miss a lower one. The values in HSE06-D3(BJ), rev-vdW-DF2 and RPBE are such single points on r²SCAN+rVV10's structures, and not those methods' own minima or saddles. RPBE has no dispersion term, so can put a state that dispersion binds, as it does a large adsorbed molecule, far too high. Short launches in RPBE start each run, seed its spins, and print the charges of r²SCAN+rVV10's orbitals, which they then hold still. Their energies and forces, of which VASP can warn, aren't used. HSE06's exact exchange is on VASP's coarser grid (PRECFOCK = Fast), which by an estimate puts about 1% of such cases off by 0.02 to 0.05 eV, or over 10% of a small value.", "search": "Paths were searched with the potential PET-MAD (PET-MAD-S 1.6, learned from r²SCAN without spin), with D3(BJ) added. From 16 choices of reacting atoms it relaxed 140 poses with the bonds half made, tried to climb from 25 of them to saddles, and drove the bonds from 10 other starts, and found 7 paths, repeats included. The choices were of these sorts: with only F drawn to Ge; with F drawn to Ge and S to Ge. One of the lowest paths was then tried in DFT. A lower path, or another reaction altogether, may exist. Any barrier between the gas and the path's start wasn't searched for in DFT. Beside those counts, a second search from 40 new starts, with another learned potential, offered DFT no further path. The lowest product was sought from poses of the whole gas, and then by 186 relaxations in another learned potential, with the fragments set down at random sites or as in like cases' products. DFT relaxed 4 of the forms that those searches gave. The times that are listed leave out those searches' runs on the potentials.", "zero_point_terms": "They are harmonic, from the vibrations of 11 atoms at and around the reacting bonds, with all the others held. DFT's are from central differences of 0.03 Å, which soften the turning of an X–H, so that a free H₂'s or HF's reads up to about 200i cm⁻¹. "}, "known_errors": ["This sort of step hasn't been checked against measurements. Where 17 saddles from the same search were set against experiments, mostly for small molecules on silicon and metals, r²SCAN+rVV10's energy from the gas was off by 0.38 eV on average (70% of their mean size), and too low in 16. These checks, and any counts of repeated searches, are from calculations in our DFT code, another code. The quickest 26 of 28 steps that were searched afresh in both codes had the same sort of outcome, though in one a search found only a part of the path. Their r²SCAN+rVV10 barriers and other energies differed by a mean 0.018 eV (under 2%), and by at most 0.05 eV but for two reaction energies (0.13 and 0.28 eV), whose searches probably found different products. The other 2 weren't compared.", "In a random 44 steps with a whole barrier, a harder search from another seed moved that by a mean 0.04 eV (3%), and lowered no highest saddle by over 0.05 eV, but in two it found only a barrier 0.3 or 0.5 eV (5 or 48%) higher. Of eight with a partial or stray path, it lowered one by 1.05 eV (75% of those barriers' mean). Of 11 with no barrier, it gave a saddle in one. ", "Energies are electronic ones, extrapolated to no smearing, with no zero-point, thermal or entropy terms and no spin–orbit coupling. They hold for this slab and coverage, and the slab's size wasn't varied for this case."], "doubts": ["The p(2×2) buckling stands in for the real face's closely related c(4×2)."], "reacting_bonds": {"mechanism_searched": "One S–F bond parts. The halves were drawn towards open atoms of the surface, but are free to end anywhere, or to part further.", "site_and_mechanism": "with F drawn to Ge and S to Ge", "bonds_to_break": ["F76–S73"], "pairs_that_the_search_drew_together": ["Ge49–F76", "Ge52–S73"]}, "outcome": "No barrier was found along this path. DFT followed it downhill to the reacted state. It starts 0.22 eV below the reactants apart, with the gas's nearest atom 3.5 Å from one of the surface's. The gas can also stay whole, as the adsorbed complex, and the barrier from that is unknown.", "values": [{"quantity": "barrier from the path's start to its end", "definition": "No saddle was found, in r²SCAN+rVV10. The other methods didn't test that.", "eV": {"r²SCAN+rVV10": 0.0}}, {"quantity": "adsorption energy", "definition": "The energy of the adsorbed complex less that of the reactants apart. It's negative where the gas binds, before it reacts. Only places near the reacting sites were searched.", "eV": {"r²SCAN+rVV10": -0.55, "HSE06-D3(BJ)": -0.42, "rev-vdW-DF2": -0.53, "RPBE": 0.18}, "agreement": "The slab's 3 methods with dispersion agree on the sign, and span 0.13 eV, or 24% of r²SCAN+rVV10's value. RPBE, without dispersion, has the opposite sign to r²SCAN+rVV10.", "zero_point_term_to_add_eV": {"r²SCAN+rVV10": 0.0}}, {"quantity": "reaction energy", "definition": "The energy of the path's end less that of the reactants apart. It's negative where the step releases energy. The product is the minimum in which this path ends, and may not be the lowest.", "eV": {"r²SCAN+rVV10": -2.69, "HSE06-D3(BJ)": -2.63, "rev-vdW-DF2": -2.5, "RPBE": -1.98}, "agreement": "The slab's 3 methods with dispersion agree on the sign, and span 0.19 eV, or 7% of r²SCAN+rVV10's value. RPBE, without dispersion, has the same sign as r²SCAN+rVV10.", "zero_point_term_to_add_eV": {"r²SCAN+rVV10": -0.01}}], "notes": ["A separate search over sites and conformers found no product of this equation alone that lies more than 0.05 eV below this path's."], "states": {"about": "All of these are r²SCAN+rVV10's, unless a key names another method. An atom's number is its place in the cell, and a bonded neighbour is any atom within about 1.3 times the sum of the covalent radii, which at a saddle can be a mere contact. Energies count from the surface before the step, with any arriving gas far away. A slab's gap and edges are those of the whole thin slab at its k-points, surface states and underside included, so they aren't the material's own. Those points omit Γ, so they can overstate even the slab's gap, and serve only to compare states. Where a molecule has no bound empty level, its LUMO is a state of its box. The dipole is the whole cell's, and is positive where its positive end is on top. Bader's charges are left out where their basins were doubtful, and on a slab with covalent bonds between like atoms, where their signs can mislead. Hirshfeld's are on another scale, and are usually several times smaller. ", "in_order": [{"state": "the surface before the step", "is": "a minimum", "bonded_neighbours_Å": {"Ge49": "Ge42 2.44, Ge41 2.44, Ge52 2.53", "Ge52": "Ge44 2.53, Ge45 2.53, Ge49 2.53"}, "hirshfeld_charges_e": {"Ge49": 0.09, "Ge52": -0.04}, "gap_eV": {"r²SCAN+rVV10": 0.41, "HSE06-D3(BJ)": 0.75}, "band_edges_from_the_vacuum_eV": {"r²SCAN+rVV10": {"highest_filled": -4.99, "lowest_empty": -4.58}, "HSE06-D3(BJ)": {"highest_filled": -5.09, "lowest_empty": -4.34}}, "dipole_e_Å": -0.16}, {"state": "the arriving gas", "is": "a molecule of SF₄", "lengths_Å": {"F76–S73": 1.67}, "bonded_neighbours_Å": {"S73": "F74 1.56, F75 1.56, F76 1.67, F77 1.67", "F76": "S73 1.67"}, "hirshfeld_charges_e": {"S73": 0.54, "F76": -0.2}, "homo_lumo_gap_eV": {"r²SCAN+rVV10": 5.7, "HSE06-D3(BJ)": 7.05}}, {"state": "the adsorbed complex", "is": "a minimum off the path, the lowest that was found with the gas whole, which may lie at another site", "energy_eV": -0.55, "lengths_Å": {"F76–S73": 1.69, "S73–Ge50": 2.8, "F75–Ge51": 2.85}, "bonded_neighbours_Å": {"Ge50": "Ge42 2.50, Ge47 2.50, Ge53 2.54, S73 2.80", "Ge51": "Ge44 2.45, Ge43 2.45, Ge56 2.55", "S73": "F74 1.57, F75 1.64, F76 1.69, F77 1.70, Ge50 2.80", "F75": "S73 1.64", "F76": "S73 1.69"}, "hirshfeld_charges_e": {"Ge50": -0.04, "Ge51": 0.09, "S73": 0.47, "F75": -0.12, "F76": -0.19}, "gap_eV": {"r²SCAN+rVV10": 0.45, "HSE06-D3(BJ)": 0.79}, "dipole_e_Å": -0.38, "other_bonds_since_the_reactants": "Ge50–S73 formed"}, {"state": "the path's start", "is": "no minimum, but the point from which DFT's free relaxation began, as the potential's search placed it", "energy_eV": -0.22, "lengths_Å": {"F76–S73": 1.69, "Ge49–F76": 3.48, "Ge52–S73": 3.88}}, {"state": "the path's end", "is": "a minimum", "energy_eV": -2.69, "lengths_Å": {"F76–S73": 3.93, "Ge49–F76": 1.76, "Ge52–S73": 2.35}, "bonded_neighbours_Å": {"Ge49": "F76 1.76, Ge41 2.46, Ge42 2.46, Ge52 2.52", "Ge52": "S73 2.35, Ge44 2.44, Ge45 2.44, Ge49 2.52", "S73": "F75 1.61, F77 1.72, F74 1.76, Ge52 2.35", "F76": "Ge49 1.76"}, "hirshfeld_charges_e": {"Ge49": 0.18, "Ge52": 0.06, "S73": 0.36, "F76": -0.25}, "gap_eV": {"r²SCAN+rVV10": 0.63, "HSE06-D3(BJ)": 0.99}, "dipole_e_Å": -0.56}]}, "structures": {"about": "Positions in Å of the reacting groups and the atoms that hold them, with the vacuum along +z. The minima and saddles are r²SCAN+rVV10's. The slab is periodic in its plane, so two bonded atoms may be printed a cell apart.", "the path's start": "Ge41 4.21 4.09 14.09; Ge42 7.22 7.09 14.08; Ge44 7.10 1.56 14.08; Ge45 9.74 4.20 14.10; Ge49 6.34 4.96 14.90; Ge52 8.03 3.26 15.71; S73 6.79 3.80 19.35; F74 5.83 2.67 18.90; F75 5.99 4.40 20.55; F76 5.92 4.85 18.35; F77 7.46 2.72 20.42", "the path's end": "Ge41 4.21 4.07 14.08; Ge42 7.24 7.10 14.07; Ge44 6.98 1.45 13.93; Ge45 9.87 4.31 14.01; Ge49 6.11 5.19 15.16; Ge52 7.88 3.39 15.11; S73 8.37 2.54 17.24; F74 6.79 1.78 17.18; F75 8.98 1.10 16.87; F76 5.81 5.51 16.87; F77 9.97 3.17 17.11"}, "run_times": ["search for the step's paths with the learned potential PET-MAD and D3(BJ) (77 atoms): 2,927 s on 16 vCPUs (AMD EPYC).", "starts for a second search with the learned potential PET-MAD and D3(BJ) (77 atoms): 263 s on 8 vCPUs (AMD EPYC).", "searches for saddles and their ends with a learned potential, and not DFT (77 atoms): 116 s on one shared H100.", "r²SCAN+rVV10 relaxation in VASP, with the learned potential PET-MAD choosing the steps, 8 runs (72 to 77 atoms): 580 to 1,441 s each on 32 vCPUs (AMD EPYC, Intel Xeon).", "r²SCAN+rVV10 single point in VASP, after a rough start in RPBE, 10 runs (72 to 77 atoms): 1,249 to 1,956 s each on 32 vCPUs (AMD EPYC, Intel Xeon).", "r²SCAN+rVV10 relaxation of a molecule in VASP, with the learned potential PET-MAD choosing the steps (5 atoms): 310 s on 8 vCPUs (AMD EPYC).", "r²SCAN+rVV10 single point of a molecule in VASP, after a rough start in RPBE (5 atoms): 101 s on 8 vCPUs (AMD EPYC).", "r²SCAN+rVV10 search for saddles and their ends in VASP, with the learned potential PET-MAD choosing the steps (77 atoms): 2,484 s on 32 vCPUs (Intel Xeon).", "rev-vdW-DF2 single point of a molecule in VASP, after a rough start in RPBE (5 atoms): 42 s on 8 vCPUs (AMD EPYC).", "RPBE single point of a molecule in VASP, after a rough start in RPBE (5 atoms): 24 s on 8 vCPUs (AMD EPYC).", "HSE06-D3(BJ) single point of a molecule in VASP, after a rough start in RPBE (5 atoms): 31 s on 8 vCPUs (AMD EPYC).", "rev-vdW-DF2 single point in VASP, after a rough start in RPBE, 3 runs (72 to 77 atoms): 1,219 to 1,307 s each on 16 vCPUs (AMD EPYC).", "RPBE single point in VASP, after a rough start in RPBE, 3 runs (72 to 77 atoms): 568 to 832 s each on 16 vCPUs (AMD EPYC).", "HSE06-D3(BJ) single point in VASP, after a rough start in RPBE, 3 runs (72 to 77 atoms): 729 to 3,483 s each on 32 vCPUs (AMD EPYC, Intel Xeon).", "r²SCAN+rVV10 force constants by finite differences in VASP, 3 runs (72 to 77 atoms): 3,183 to 7,334 s each on 32 vCPUs (AMD EPYC, Intel Xeon).", "r²SCAN+rVV10 force constants by finite differences in VASP (5 atoms): 965 s on 8 vCPUs (Intel Xeon)."]}